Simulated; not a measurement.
{"step": "Mo((CH3)3CN)2(NH)* → Mo((CH3)3CNH)((CH3)3CN)N*", "face": "β-Mo₂N(001)", "about": "Part of a network of reactions for the thermal atomic layer deposition of Mo2N on itself. The slab was cut from the crystal at rev-vdW-DF2's lattice (a = 4.244, c = 7.987 Å), and is 10.3 Å thick, with its lowest 67% of atoms held and Mo and N outermost. In rev-vdW-DF2 it had the lowest surface energy of 12 endings with the film's own formula, of 8 low-index faces that aren't polar, each in its smallest cell. In rev-vdW-DF2's tests of this slab with Cl, CO and an adatom, a finer k-mesh than the energies' moved an energy of adsorption by up to 0.03 eV (1.3%), a wider cell (where the site was the same) by 0.01 eV (0.4%), and more held layers by 0.01 eV (0.6%), where the percentages are of those energies' mean size. In rev-vdW-DF2 3.5% of the bulk crystal's phonon modes are imaginary, down to 125i cm⁻¹, so it may distort, though this slab didn't. By that functional's static energies this ending would take up more N wherever the film is stable, so a lone fragment here binds to a face that would probably be partly covered. Vibrations are taken on a rigid slab, so by the reduced mass the stretch of a bond to one of its N, other than H's, can be a quarter or more too low. The film is taken to be this form of the crystal, though it may grow in another, or be amorphous.", "method": "Plane-wave PAW DFT in our DFT code. rev-vdW-DF2 made the structures and vibrations, from starts that learned potentials proposed, and r²SCAN+rVV10, optB88-vdW and RPBE are single points on those structures. optB88-vdW is close kin to rev-vdW-DF2, so their agreement shows little, and RPBE has no dispersion, so it binds large fragments too weakly. A star marks what is adsorbed. Each fragment is alone in its cell on a clean face, where a film that grows is crowded and rough. Energies are electronic, with no zero-point energy unless they say so. The slab is Mo108N54, with its lowest 108 atoms held, in a cell of 1.62 nm² by 30 Å, with a dipole correction. Its k-mesh is 2×2 shifted for structures and 2×2 shifted for energies, which are extrapolated from a Gaussian smearing of 0.2 eV. Each energy had a search for lower electronic states. rev-vdW-DF2's also tested for a magnet, and the other methods have spin only where it found one. Wavenumbers are with the slab held still, so by the reduced mass the stretch of a bond to one of its atoms is too low, by up to about half where that atom is much the lighter. Reactants and products are each at their lowest found, and apart, from runs that aren't among those timed here. Atoms count as bonded within 1.22 times the sum of their covalent radii plus 0.1 Å, and hollows of different stacking aren't told apart.", "search": "The learned potential PET-MAD began 18 scans and 40 guesses with the bonds half made, and refined the lowest, which it also tried at 24 other places. Another learned potential climbed from 32 copies of the lowest tops. DFT tried 3 of the lowest paths, and a lower one may exist. Moves between sites and conformers are taken to be faster than the step. One calculator jumped between all these structures, which is the likely cause of any warning on its trajectory's energy.", "known_errors": ["Against 15 barriers of small molecules on Ru, Rh, Ir and NiAl, derived from measurements (three are those of functionals that match molecular beams, one of them RPBE), the mean absolute error was 0.41 eV (46% of the mean size) in rev-vdW-DF2, 0.50 (55%) in r²SCAN+rVV10, 0.35 (39%) in optB88-vdW and 0.16 (18%) in RPBE. On average rev-vdW-DF2 put the 7 from the gas 0.56 eV (77%) too low, the 5 splittings on the surface 0.29 eV (31%) too low and the 3 recombinations 0.28 eV (22%) too high. In rev-vdW-DF2, 29 differences between them of over 0.2 eV (0.87 on average) were 58% off, and 86% had the right sign. So rev-vdW-DF2 missed our pass mark (0.2 eV and 25%, with differences under 50% off and 85% right in sign). RPBE met it. Trends between faces are barely tested. No measured case had a halogen, a precursor or a large ligand, or was on Mo or a silicide.", "In all 26 whole reactions that were checked against tabulated enthalpies (of metal halides, carbonyls and RuO₄), all four methods put the way from the gaseous precursor to the film too far uphill, by a mean 1.6 to 1.9 eV a molecule (47% to 57% of the mean size). Their spread doesn't show this error, and how it's shared among the steps is unknown.", "A random 162 steps were searched again on PET-MAD alone, about three times as hard and from another seed. In rev-vdW-DF2 its top was over 0.1 eV lower (about 14% of a typical barrier) in 24, and that much higher in 11. Only 10 of the lower ones were converged saddles that lead to the products, and those were at most 0.5 eV lower.", "As a test of the program alone, VASP made r²SCAN+rVV10 single points on the same structures for 1099 steps of smaller fragments without spin. Its barriers differed from our DFT code's by a mean 0.004 eV (0.6% of their mean size), and by at most 0.03."], "outcome": "The top is a saddle that was converged on DFT's forces, with a negative curvature along its mode. DFT relaxations from its two sides gave the structures before and after it. Those could stop at 0.05 eV/Å, so either may be a shelf and no true minimum.", "top_above_the_reactants_eV": {"rev-vdW-DF2": 1.65, "r²SCAN+rVV10": 1.79, "optB88-vdW": 1.67, "RPBE": 1.54, "range": "0.25 eV, 15% of their mean size (0.14 eV without RPBE)"}, "reaction_energy_eV": {"rev-vdW-DF2": 0.16, "r²SCAN+rVV10": 0.21, "optB88-vdW": 0.12, "RPBE": 0.0, "range": "0.21 eV, 171% of their mean size (0.09 eV without RPBE)", "signs": "too near zero to tell"}, "rates": {"about": "By transition-state theory, at kT/h over the highest in free energy of the top and the two sides, with no tunnelling, diffusion or count of equivalent paths. Where two fragments meet, a constant is per site, and is to be multiplied by both coverages. The adsorbate's atoms vibrate harmonically on a rigid slab, with imaginary modes and those under 50 cm⁻¹ raised to that, which understates the entropy of what is loosely bound.", "°C": [200, 300, 400], "forward": {"rev-vdW-DF2_zero_point_change_to_the_top_eV": -0.15, "rev-vdW-DF2_prefactor_over_the_top_at_300_°C_per_s": "1.4e+13", "log10_rate_constant_per_s": {"rev-vdW-DF2": [-2.9, 0.0, 2.0], "r²SCAN+rVV10": [-4.3, -1.2, 0.9], "optB88-vdW": [-3.1, -0.2, 1.8], "RPBE": [-1.7, 0.9, 2.8], "range": [2.6, 2.1, 1.9], "range_without_RPBE": [1.4, 1.2, 1.1]}}, "backward": {"rev-vdW-DF2_zero_point_change_to_the_top_eV": -0.17, "rev-vdW-DF2_prefactor_over_the_top_at_300_°C_per_s": "1.2e+13", "log10_rate_constant_per_s": {"rev-vdW-DF2": [-1.0, 1.5, 3.3], "r²SCAN+rVV10": [-1.9, 0.7, 2.6], "optB88-vdW": [-1.7, 1.0, 2.8], "RPBE": [-1.5, 1.1, 2.9], "range": [0.9, 0.8, 0.7], "range_without_RPBE": [0.9, 0.8, 0.7]}}}, "in_rev-vdW-DF2": {"apart": {"Mo((CH3)3CN)2(NH)*": "Mo to 4 Mo and 1 N; N to 1 Mo (×2); N to 2 Mo", "Mo((CH3)3CNH)((CH3)3CN)N*": "Mo to 4 Mo; N to 1 Mo (×3)"}, "along_the_path": {"before": {"eV_against_the_top_on_the_structures_mesh": -1.48, "parting_N30–H31_Å": 1.02, "forming_N15–H31_Å": 3.76, "bonded": "Mo to 4 Mo; N to 1 Mo (×3)"}, "top": {"eV_against_the_top_on_the_structures_mesh": 0.0, "parting_N30–H31_Å": 1.35, "forming_N15–H31_Å": 1.42, "bonded": "Mo to 4 Mo; N to 1 Mo (×3)"}, "after": {"eV_against_the_top_on_the_structures_mesh": -1.26, "parting_N30–H31_Å": 2.55, "forming_N15–H31_Å": 1.03, "bonded": "Mo to 4 Mo; N to 1 Mo (×3)"}}, "at_the_top": {"bonds_to_the_slab_Å": {"Mo1–Mo(s)": [2.71, 2.75, 2.83, 2.93], "N15–Mo(s)": [2.04], "N29–Mo(s)": [2.02], "N30–Mo(s)": [1.96]}, "own_bonds_Å": {"C2–C6": 1.54, "C6–C7": 1.54, "C6–C11": 1.54, "Mo1–N15": 2.1, "C6–N15": 1.46, "C16–C20": 1.54, "C20–C21": 1.54, "C20–C25": 1.54, "Mo1–N29": 1.92, "C20–N29": 1.46, "Mo1–N30": 1.91, "Mo1–H31": 1.92, "N30–H31": 1.35}, "bader_charge_e": -1.22, "bader_charges_e": {"Mo1": 1.2, "C2": 0.01, "C6": 0.39, "C7": 0.01, "C11": 0.01, "N15": -1.19, "C16": 0.01, "C20": 0.39, "C21": 0.01, "C25": 0.01, "N29": -1.15, "N30": -1.09}, "work_function_eV": {"clean": 4.16, "with_it": 3.57}, "d_band_centre_of_the_bonded_atoms_when_clean_eV": -0.31, "largest_move_of_a_slab_atom_Å": 0.2, "wavenumbers_cm-1": "1724i 43 52 70 72 74 84 112 135 180 191 192 218 233 243 248 254 279 286 290 312 319 332 352 359 374 385 452 488 499 506 508 592 613 664 768 772 879 879 887 889 918 919 968 984 986 1008 1009 1013 1073 1157 1165 1188 1190 1190 1193 1296 1300 1318 1322 1349 1354 1404 1405 1412 1415 1417 1421 1426 1430 1442 1443 1445 1449 1627 2772 2779 2846 2847 2921 2925 2956 2959 2961 2964 2988 2990 2998 2999 3003 3010 3011 3015", "structure_Å": "Mo1 0.00 0.00 1.73; C2 -1.49 3.78 2.83; H3 -1.44 4.43 1.93; H4 -1.70 4.45 3.69; H5 -2.33 3.07 2.72; C6 -0.16 3.03 3.01; C7 1.00 4.04 3.03; H8 1.97 3.52 3.15; H9 0.89 4.77 3.85; H10 1.02 4.60 2.08; C11 -0.19 2.25 4.33; H12 -1.04 1.54 4.34; H13 0.74 1.68 4.47; H14 -0.31 2.93 5.19; N15 0.02 2.09 1.90; C16 -0.48 -2.05 4.30; H17 0.41 -1.42 4.45; H18 -0.56 -2.73 5.17; H19 -1.38 -1.42 4.27; C20 -0.35 -2.85 2.98; C21 -1.60 -3.72 2.79; H22 -2.50 -3.10 2.68; H23 -1.74 -4.41 3.63; H24 -1.46 -4.35 1.88; C25 0.92 -3.72 3.04; H26 0.88 -4.43 3.88; H27 1.82 -3.09 3.12; H28 0.99 -4.32 2.10; N29 -0.22 -1.90 1.88; N30 1.90 0.24 1.79; H31 1.27 1.42 2.01; Mo(s) -2.12 0.07 -0.28; Mo(s) 2.00 0.11 -0.16; Mo(s) -0.08 -1.97 -0.13; Mo(s) -0.13 2.13 -0.13"}}, "run_times": ["a search for a fragment's poses with the learned potential PET-MAD (193 atoms): 1,747 s on 16 vCPUs (Intel Xeon).", "a search for a step's saddles with the learned potential PET-MAD (193 atoms): 2,794 s on 16 vCPUs (Intel Xeon).", "rev-vdW-DF2 search for a saddle and its ends in our DFT code, with the learned potential PET-MAD choosing the steps, 2 runs (193 atoms): 3,993 to 4,402 s each on 16 vCPUs (AMD EPYC, Intel Xeon).", "rev-vdW-DF2 relaxation of a slab in our DFT code (162 atoms): 446 s on 16 vCPUs (Intel Xeon).", "rev-vdW-DF2 single point on a slab in our DFT code, with a search for lower electronic states, 3 runs (162 to 193 atoms): 199 to 814 s each on 16 vCPUs (AMD EPYC, Intel Xeon).", "r²SCAN+rVV10 single point on a slab in our DFT code, with a search for lower electronic states, 2 runs (162 to 193 atoms): 369 to 519 s each on 16 vCPUs (AMD EPYC, Intel Xeon).", "optB88-vdW single point on a slab in our DFT code, with a search for lower electronic states, 2 runs (162 to 193 atoms): 121 to 181 s each on 16 vCPUs (AMD EPYC).", "RPBE single point on a slab in our DFT code, with a search for lower electronic states, 2 runs (162 to 193 atoms): 101 to 135 s each on 16 vCPUs (AMD EPYC, Intel Xeon).", "searches for saddles and their ends with a learned potential, and not DFT (193 atoms): 25 s on one shared H100.", "rev-vdW-DF2 force constants of an adsorbate by finite differences in our DFT code, 6 runs (193 atoms): 1,772 to 3,542 s each on 16 vCPUs (AMD EPYC, Intel Xeon)."]}